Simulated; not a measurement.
{"material": "amorphous SiO₂/largely crystalline HfO₂ with an oxide layer of 75% Ga and 25% Eu", "family": "dipole layers between amorphous silica and largely crystalline hafnia", "design": {"dopant": "Eu", "codopant": "Ga", "share": 75}, "added_cations_1e14_per_cm2": {"Eu": 1.81, "Ga": 5.44}, "method": "Learned potentials made this structure. NEP89 quenched the two films, and PET-MAD relaxed them, and then, with every mass set to 25 u, melted the middle of the stack at 5000 K, held it at 3200 K for 4.5 ps, cooled it to 1400 K in 9 ps and then to 100 K, and relaxed it. r²SCAN in VASP at 420 eV (PAW, Γ point, dipole correction) then relaxed it for up to 12 steps, towards 0.12 eV/Å. Atoms tagged 0 stayed where the potentials put them, and those tagged 2 moved as one body. A threshold shift is the vacuum step of a blank, which is the same stack with a layer of HfO₂, less this stack's. The learned potential is poor for open 4f shells, so it melted Y in place of Eu, and only the DFT relaxation tells the two apart. There Eu is trivalent, with its 4f electrons held in the core, so their levels are left out of the gap. Our DFT code has no PAW file of Eu, Gd or Yb with 4f in the core, so VASP calculated these cells. The undoped ones are our DFT code's.", "check_against_measurements": "This method missed its check: for six elements, differences between mean shifts were 0.32 V off, where 0.25 was allowed and predicting no change gives 0.44. That supports a large change's direction, and not its size. The other quantities are unchecked. No measured shift was compared for Eu. No measured shift was compared for Ga.", "limits": "There is no silicon channel, gate metal or fixed charge, and the layer was put at the interface by hand. The potentials have no explicit long-range electrostatics. PET-MAD's energies favour large dipoles more than r²SCAN's do, so it probably exaggerates differences between layers. The slab's free faces can set its gap. The melt's height is fixed by an assumed volume for each oxide, which the added thickness mostly repeats.", "note": "This is one small glass. Its step scatters from glass to glass by 0.6 to 1.2 V, depending on the layer, so only the mean of many is a prediction. A state's shares are of its weight inside VASP's PAW spheres, and another division would give other shares.", "zero_of_the_shifts": "The blank only adds HfO₂ to HfO₂, which should shift nothing, yet its vacuum step lies 0.26 ± 0.05 V from that of the stack with no layer, for an unknown cause. So the zero of these shifts is unsure by about that much, and those from the blank were mostly more negative than the measured ones. This layer's mean shift is negative from the blank and positive from the stack with no layer, so the calculation doesn't show which way it moves a threshold.", "threshold_shift_of_all_cells_V": {"mean": -0.096, "standard_error": 0.076, "cells": 128, "mean_from_the_stack_with_no_layer": 0.169}, "r2SCAN": {"vacuum_step_hafnia_less_silica_eV": -2.461, "slab_gap_eV": 3.114, "highest_filled_state_shares": {"O": 0.94, "Si": 0.01, "Hf": 0.01, "Eu": 0.03, "Ga": 0.0}, "lowest_empty_state_shares": {"O": 0.28, "Si": 0.0, "Hf": 0.38, "Eu": 0.02, "Ga": 0.32}, "threshold_shift_V": 0.758, "largest_force_left_eV_per_angstrom": 0.146, "dopants": {"Eu": {"effective_coordination_number": 5.12, "oxygen_bond_angstrom": 2.236, "share_of_its_oxygens_on_Si": 0.27, "share_of_its_oxygens_on_Hf": 0.73}, "Ga": {"effective_coordination_number": 4.25, "oxygen_bond_angstrom": 1.893, "share_of_its_oxygens_on_Si": 0.26, "share_of_its_oxygens_on_Hf": 0.83}}, "Si_O_Si_bridges": 42, "oxygens_on_one_Si": 12, "O_O_bonds": 0}, "structure_from_the_learned_potentials": {"cell_angstrom": [10.5, 10.5, 29.0], "elements": "O O O O O Si Si Si Si O Si Si O O O O O O O O Si Si O O Si Si O O O O Si O O Si Si O O Si O O Si Si Si Si O Si O O O O O O Si Si O O O Si O O O O O Si O O O O O Si O O Hf O Hf Hf Hf Hf O O O O O O O O O O O Hf O O O O O O O O O O O O O O Hf Hf Hf O O O O O Hf Hf Hf O O O O O Hf Hf Hf Hf Hf Hf O Hf O Hf Hf O O O O O Hf Hf O O Hf O O O Eu Ga O O O O O Ga O O O O Ga Ga Ga Eu O O O Ga", "tags": "01101001111001001110010101100011110000111111101110000111000000000011100122111121112121122122212112121221121221212121121212212222112211112122211211111111111111111111", "positions_angstrom": [[1.5, 6.109, 8.74], [10.118, 2.48, 11.566], [8.586, 0.657, 12.414], [9.453, 1.032, 5.413], [2.416, 7.942, 12.023], [4.208, 8.184, 6.418], [9.647, 2.476, 6.208], [9.506, 6.67, 11.722], [1.089, 8.701, 11.511], [4.183, 9.473, 11.001], [7.8, 3.718, 9.578], [3.072, 6.487, 8.606], [7.533, 4.379, 8.109], [10.197, 5.219, 12.165], [8.498, 3.562, 5.794], [2.8, 2.696, 7.732], [2.183, 1.57, 9.992], [1.422, 4.028, 10.607], [4.921, 7.197, 12.305], [9.347, 2.106, 7.771], [7.524, 4.675, 6.523], [10.377, 4.031, 11.089], [7.769, 8.031, 7.852], [4.015, 3.37, 10.473], [6.704, 9.218, 7.882], [0.308, 7.193, 9.077], [9.3, 6.945, 19.612], [3.265, 4.152, 5.648], [8.193, 6.123, 6.138], [9.105, 8.671, 5.612], [2.533, 2.895, 10.872], [5.602, 1.275, 11.027], [9.486, 0.319, 9.876], [8.988, 0.672, 14.02], [9.963, 10.041, 5.924], [0.976, 9.902, 5.405], [5.645, 8.907, 6.696], [2.952, 1.328, 8.597], [8.758, 9.74, 14.725], [2.573, 2.451, 12.446], [5.111, 9.8, 14.721], [3.88, 7.851, 11.322], [9.031, 1.366, 11.028], [5.421, 2.93, 11.188], [9.648, 6.737, 10.094], [2.338, 2.895, 6.175], [7.958, 2.135, 10.032], [3.722, 6.859, 10.036], [10.358, 7.944, 12.263], [3.351, 7.867, 7.771], [0.69, 3.065, 6.043], [9.98, 10.101, 7.546], [4.397, 5.188, 6.286], [5.115, 10.465, 10.119], [6.068, 9.353, 9.388], [8.009, 6.69, 12.21], [5.934, 4.643, 6.083], [2.359, 10.478, 6.02], [3.961, 5.355, 7.854], [3.424, 9.337, 5.598], [2.252, 0.192, 7.652], [2.692, 1.472, 5.425], [4.458, 0.77, 8.86], [8.807, 7.499, 6.745], [10.143, 7.243, 7.608], [4.354, 6.725, 5.671], [0.981, 8.468, 9.868], [9.266, 4.276, 9.942], [6.487, 3.98, 10.507], [9.003, 0.622, 8.328], [7.481, 0.161, 7.898], [6.205, 8.696, 14.309], [3.925, 4.98, 23.166], [5.075, 3.229, 23.591], [8.079, 8.543, 19.431], [4.132, 2.698, 14.251], [2.256, 8.564, 16.095], [8.169, 1.5, 19.419], [10.325, 3.238, 23.595], [9.252, 10.21, 19.759], [4.022, 6.788, 19.195], [9.163, 3.274, 19.68], [2.633, 3.236, 23.542], [1.537, 6.732, 19.98], [5.396, 4.98, 21.777], [6.869, 1.408, 17.767], [0.92, 10.087, 16.167], [5.394, 8.482, 21.775], [10.322, 10.238, 23.59], [0.066, 10.21, 18.112], [7.88, 10.236, 23.541], [7.922, 8.486, 21.583], [5.396, 1.483, 21.772], [4.383, 1.547, 18.281], [2.63, 10.233, 23.538], [6.699, 10.24, 19.841], [1.646, 5.23, 17.858], [2.674, 1.488, 21.583], [1.144, 8.225, 18.003], [2.672, 8.487, 21.578], [5.893, 10.163, 16.226], [5.072, 10.232, 23.588], [5.07, 6.73, 23.59], [6.66, 3.135, 19.826], [7.649, 8.608, 15.94], [1.26, 10.238, 22.065], [2.765, 1.341, 19.44], [7.923, 4.984, 21.586], [10.321, 6.735, 23.591], [8.979, 8.926, 17.565], [7.878, 6.739, 23.541], [6.456, 8.292, 17.938], [6.514, 3.232, 22.065], [5.344, 10.241, 18.299], [1.264, 3.239, 22.067], [1.447, 10.206, 19.802], [6.823, 6.75, 20.0], [7.925, 1.488, 21.584], [3.975, 10.092, 19.811], [7.882, 3.236, 23.542], [2.795, 5.082, 19.5], [3.923, 8.481, 23.163], [9.173, 8.485, 23.169], [5.702, 3.214, 17.963], [6.51, 6.732, 22.066], [9.176, 4.985, 23.169], [2.629, 6.737, 23.534], [3.928, 1.482, 23.166], [6.623, 5.113, 17.988], [8.19, 5.074, 19.424], [6.511, 10.234, 22.065], [0.145, 8.487, 21.779], [1.763, 3.214, 19.878], [4.102, 4.102, 18.529], [1.776, 6.739, 15.642], [9.574, 5.199, 17.941], [9.177, 1.487, 23.17], [2.744, 8.471, 19.41], [0.146, 1.491, 21.779], [2.674, 4.982, 21.581], [1.259, 6.736, 22.062], [0.873, 3.36, 15.998], [1.588, 1.379, 17.816], [0.144, 4.986, 21.777], [0.225, 3.303, 18.104], [1.552, 1.033, 13.076], [5.316, 3.315, 12.763], [3.64, 9.198, 14.817], [3.385, 4.303, 15.035], [3.631, 8.988, 17.583], [2.617, 1.329, 14.654], [1.934, 4.933, 15.895], [5.279, 0.821, 14.183], [7.634, 6.815, 15.441], [1.126, 10.245, 11.942], [0.047, 1.219, 14.179], [0.257, 6.585, 18.439], [5.715, 6.659, 18.512], [1.187, 1.501, 15.8], [6.465, 6.6, 13.542], [8.119, 1.768, 14.839], [5.498, 2.861, 15.915], [9.527, 1.413, 17.85], [6.609, 1.413, 15.687]]}, "structure_after_r2SCAN": {"cell_angstrom": [10.5, 10.5, 29.0], "elements": "O O O O O Si Si Si Si O Si Si O O O O O O O O Si Si O O Si Si O O O O Si O O Si Si O O Si O O Si Si Si Si O Si O O O O O O Si Si O O O Si O O O O O Si O O O O O Si O O Hf O Hf Hf Hf Hf O O O O O O O O O O O Hf O O O O O O O O O O O O O O Hf Hf Hf O O O O O Hf Hf Hf O O O O O Hf Hf Hf Hf Hf Hf O Hf O Hf Hf O O O O O Hf Hf O O Hf O O O Eu Ga O O O O O Ga O O O O Ga Ga Ga Eu O O O Ga", "tags": "01101001111001001110010101100011110000111111101110000111000000000011100122111121112121122122212112121221121221212121121212212222112211112122211211111111111111111111", "positions_angstrom": [[1.5, 6.109, 8.74], [10.027, 2.424, 11.623], [8.394, 0.601, 12.359], [9.453, 1.032, 5.413], [2.307, 7.98, 11.988], [4.208, 8.184, 6.418], [9.647, 2.476, 6.208], [9.428, 6.608, 11.71], [0.958, 8.693, 11.473], [4.156, 9.46, 11.002], [7.74, 3.697, 9.575], [3.072, 6.487, 8.606], [7.533, 4.379, 8.109], [10.126, 5.174, 12.212], [8.498, 3.562, 5.794], [2.8, 2.696, 7.732], [2.156, 1.551, 9.981], [1.342, 3.986, 10.642], [4.756, 7.145, 12.326], [9.347, 2.106, 7.771], [7.524, 4.675, 6.523], [10.302, 3.982, 11.138], [7.769, 8.031, 7.852], [3.954, 3.363, 10.506], [6.704, 9.218, 7.882], [0.283, 7.154, 9.073], [8.894, 6.76, 19.537], [3.265, 4.152, 5.648], [8.193, 6.123, 6.138], [9.105, 8.671, 5.612], [2.471, 2.868, 10.871], [5.55, 1.268, 11.047], [9.459, 0.312, 9.878], [8.714, 0.568, 13.976], [9.963, 10.041, 5.924], [0.976, 9.902, 5.405], [5.645, 8.907, 6.696], [2.952, 1.328, 8.597], [8.402, 9.642, 14.673], [2.474, 2.381, 12.438], [4.799, 9.623, 14.632], [3.781, 7.86, 11.318], [8.936, 1.328, 11.019], [5.358, 2.911, 11.216], [9.647, 6.639, 10.091], [2.338, 2.895, 6.175], [7.891, 2.103, 9.997], [3.681, 6.861, 10.043], [10.244, 7.91, 12.242], [3.351, 7.867, 7.771], [0.69, 3.065, 6.043], [9.98, 10.101, 7.546], [4.397, 5.188, 6.286], [5.098, 10.449, 10.122], [6.064, 9.353, 9.393], [7.912, 6.589, 12.148], [5.934, 4.643, 6.083], [2.359, 10.478, 6.02], [3.961, 5.355, 7.854], [3.424, 9.337, 5.598], [2.252, 0.192, 7.652], [2.692, 1.472, 5.425], [4.458, 0.77, 8.86], [8.807, 7.499, 6.745], [10.143, 7.243, 7.608], [4.354, 6.725, 5.671], [0.877, 8.469, 9.843], [9.196, 4.222, 9.998], [6.441, 3.952, 10.542], [9.003, 0.622, 8.328], [7.481, 0.161, 7.898], [5.868, 8.456, 14.318], [3.517, 4.783, 23.049], [4.667, 3.032, 23.474], [7.689, 8.353, 19.33], [3.9, 2.585, 14.172], [1.922, 8.403, 15.978], [7.777, 1.291, 19.326], [9.917, 3.042, 23.478], [8.86, 10.001, 19.666], [3.614, 6.597, 19.089], [8.712, 3.091, 19.563], [2.225, 3.04, 23.425], [1.134, 6.546, 19.886], [4.988, 4.784, 21.66], [6.494, 1.221, 17.704], [0.59, 9.904, 16.1], [4.986, 8.285, 21.658], [9.914, 10.041, 23.473], [-0.323, 10.005, 18.011], [7.472, 10.04, 23.423], [7.514, 8.289, 21.466], [4.988, 1.287, 21.655], [4.004, 1.354, 18.219], [2.222, 10.037, 23.42], [6.3, 10.031, 19.74], [1.26, 5.088, 17.749], [2.266, 1.292, 21.466], [0.769, 8.042, 17.901], [2.264, 8.291, 21.461], [5.526, 10.014, 16.156], [4.664, 10.036, 23.47], [4.662, 6.534, 23.473], [6.234, 2.934, 19.748], [7.324, 8.422, 15.833], [0.852, 10.042, 21.948], [2.376, 1.142, 19.347], [7.515, 4.788, 21.468], [9.913, 6.538, 23.474], [8.612, 8.73, 17.487], [7.47, 6.542, 23.424], [6.08, 8.094, 17.826], [6.106, 3.036, 21.948], [4.952, 10.047, 18.197], [0.856, 3.042, 21.95], [1.052, 10.02, 19.699], [6.414, 6.557, 19.899], [7.517, 1.291, 21.467], [3.572, 9.891, 19.698], [7.474, 3.039, 23.425], [2.387, 4.893, 19.384], [3.515, 8.285, 23.046], [8.765, 8.289, 23.051], [5.296, 3.002, 17.895], [6.102, 6.536, 21.949], [8.768, 4.788, 23.052], [2.221, 6.541, 23.416], [3.52, 1.286, 23.049], [6.213, 4.902, 17.903], [7.775, 4.89, 19.323], [6.103, 10.037, 21.948], [-0.263, 8.291, 21.661], [1.365, 3.025, 19.779], [3.69, 3.904, 18.43], [1.477, 6.584, 15.518], [9.14, 5.051, 17.847], [8.769, 1.291, 23.052], [2.349, 8.277, 19.3], [-0.262, 1.294, 21.662], [2.266, 4.786, 21.464], [0.851, 6.54, 21.945], [0.59, 3.197, 15.873], [1.232, 1.19, 17.724], [-0.264, 4.79, 21.659], [-0.179, 3.134, 17.973], [1.316, 1.019, 13.036], [5.214, 3.302, 12.799], [3.304, 9.072, 14.744], [3.108, 4.158, 14.944], [3.257, 8.794, 17.492], [2.381, 1.234, 14.625], [1.618, 4.777, 15.765], [5.012, 0.642, 14.068], [7.428, 6.634, 15.36], [0.938, 10.239, 11.887], [-0.215, 1.072, 14.156], [-0.145, 6.418, 18.332], [5.314, 6.467, 18.4], [0.926, 1.32, 15.747], [6.292, 6.249, 13.425], [7.823, 1.669, 14.776], [5.178, 2.676, 15.861], [9.136, 1.189, 17.777], [6.304, 1.229, 15.593]]}, "run_times": ["melt and quench of 2 cells with the learned potential PET-MAD, 64 runs (164 atoms): 3,142 to 5,667 s each on 4 vCPUs (AMD EPYC).", "r²SCAN relaxation in VASP, 128 runs (164 atoms): 1,102 to 7,473 s each on 16 vCPUs (AMD EPYC, Intel Xeon).", "HSE06 single point in VASP, 4 runs (164 atoms): 1,458 to 1,995 s each on 16 vCPUs (AMD EPYC, Intel Xeon)."]}